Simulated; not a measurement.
{"formula": "SrPdGaAl", "space_group": "R3m", "property": "magnetic ground state among collinear orders", "method": {"name": "r²SCAN", "program": "dft", "known_error": "On metals with no moment on V to Ni or in an f shell in our tests, it told rightly whether a magnet has a net moment or is an antiferromagnet in 4 of 7, gave moments to 7 of 18 that have no magnetic order, and made weak magnets' moments several times too large. Its competing phases and elements may have used any of our builds. Put on one zero, their energies agreed within 0.13 meV per atom in nine of ten, but about one magnetic run in fifty ended in another state."}, "notes": ["The moments are spins alone, and a site's is that within a sphere whose radius is about 0.4 of its atom's shortest bond.", "The polarisation is averaged over about 0.1 eV.", "r²SCAN can give a metal moments that are too large, or that the real one lacks, and can choose the wrong order."], "caution": "Some of these results are doubtful; see the notes after them.", "values": {"magnetic_order": "ferromagnetic", "kind_of_order_is_decided_in_this_method": true, "net_moment_μB_per_formula_unit": 0.66, "magnetisation_T": 0.084, "site_moments_μB": {"Sr": 0.09, "Pd": 0.11, "Ga": 0.05, "Al": 0.06}, "spin_polarisation_at_fermi_level_percent": 43, "list_of_orders": [{"order": "parallel spins", "energy_meV_per_magnetic_atom": 0}, {"order": "no moments", "energy_meV_per_magnetic_atom": 31}]}, "structure": {"cell": {"a": 4.318, "c": 17.107}, "sites": [["Sr", "3a", 0, 0, 0], ["Pd", "3a", 0, 0, 0.496], ["Ga", "3a", 0, 0, 0.2015], ["Al", "3a", 0, 0, 0.8025]], "relaxed_in": "r²SCAN", "starting_structure": "a calculated one from the Alexandria database"}, "ground_state": {"method": "r²SCAN", "program": "dft", "energy_above_hull_meV_per_atom": 100}, "notes_on_the_results": {"notes": ["By their coarse meshes of k-points, the list's energies can be several meV off.", "This is the lowest state found from five collinear starts. The list's distances and energies, per Pd, are from rougher runs with fewer k-points, on the structure relaxed from parallel spins. With the two compared states relaxed and with the full k-points, the best other state lies 25 meV per Pd higher. Most of the moment lies outside the spheres of the atoms that count as magnetic, so these energies aren't couplings between those atoms' spins."]}}